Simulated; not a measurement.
{"formula": "TlCuScBr6", "space_group": "C2", "property": "relaxed structure and formation energy", "method": {"name": "r²SCAN+rVV10", "program": "our DFT code"}, "notes": ["A learned potential took the relaxation's first steps, and DFT finished it. No distortion of lower symmetry was looked for, except any that an order of spins or orbitals brings, so the crystal may be unstable against one.", "The values with spin–orbit coupling rest on a further run, with no atom moved and the spins started along c. All the others leave it out. In our tests on six compounds, our DFT code and VASP differed by 0.01 eV per atom on average in the coupling's effect on the formation energy.", "The hull is built from a list of measured and predicted phases of these elements, in the same method. Most of those were relaxed by a learned potential and then loosely by DFT, which in a few left the potential's cell as it was.", "In our tests the cohesive energies of 22 transition metals missed by 0.4 eV per atom on average, and a compound carries its elements' errors in proportion.", "Without spin–orbit coupling, which lowers free atoms of Tl, Pb, Bi and Po, the cohesive energy is too high.", "A label such as Br1 counts that element's sites, in the structure's order.", "Our list of phases has no other structure of this formula, so none was compared.", "r²SCAN binds monovalent Cu in halides too weakly against divalent Cu and the metal, by 0.3 to 0.5 eV for each Cu atom in our tests against measurement. So it makes the real CuCl, CuBr and CuI unstable, and halides with less Cu too stable.", "Its gap is called direct or indirect in the zone of the magnetic cell, which is twice as large as the crystal's primitive cell and folds its bands.", "Without a U, the gap in r²SCAN+rVV10 of a compound with moments on an open d shell can be several times too narrow.", "r²SCAN+rVV10 can choose the wrong magnetic order, or give one to a crystal that really has none."], "caution": "Some of these results are doubtful; see the notes after them.", "structure": {"cell": {"a": 6.643, "b": 12.031, "c": 6.94, "beta": 92.67}, "sites": [["Tl", "2a", 0, 0, 0], ["Cu", "2b", 0, 0.673, 0.5], ["Sc", "2b", 0, 0.3378, 0.5], ["Br", "4c", 0.1307, 0.4958, 0.2831], ["Br", "4c", 0.1832, 0.8047, 0.2641], ["Br", "4c", 0.1955, 0.1819, 0.2973]], "relaxed_in": "r²SCAN+rVV10", "before_relaxation": {"source": "a calculated one from the Alexandria database", "space_group": "P312", "cell": {"a": 6.883, "c": 7.258}, "sites": [["Tl", "1a", 0, 0, 0], ["Cu", "1d", "1/3", "2/3", 0.5], ["Sc", "1f", "2/3", "1/3", 0.5], ["Br", "6l", 0.0053, 0.3776, 0.291]]}}, "values": {"formation_energy_eV_per_atom": -1.17, "energy_above_hull_meV_per_atom": 59, "cohesive_energy_eV_per_atom": 3.35, "band_gap_eV": 0.42, "gap_is_direct": false, "least_direct_gap_eV": 0.46, "density_g_per_cm3": 4.75, "volume_Å3_per_atom": 30.78, "magnetic_order": "antiferromagnetic", "kind_of_order_is_decided_in_this_method": true, "net_moment_μB_per_formula_unit": 0.0, "formation_energy_with_spin_orbit_eV_per_atom": -1.149, "band_gap_with_spin_orbit_eV": 0.39, "dimensions_of_bonding": 3, "is_polar": true, "nearest_neighbours_Å": {"Cu–Br": 2.41, "Sc–Br": 2.6, "Tl–Br": 3.19}, "neighbours": {"Tl": "6 Br (2 at 3.19, 2 at 3.21 and 2 at 3.24 Å) [TlBr₆ octahedron, angles 85 to 96°]", "Cu": "6 Br (2 at 2.41, 2 at 2.62 and 2 at 2.77 Å) [CuBr₆ octahedron, uneven bonds, angles 79 to 106°]", "Sc": "6 Br (2 at 2.60, 2 at 2.64 and 2 at 2.71 Å) [ScBr₆ octahedron, angles 80 to 101°]", "Br1": "1 Sc at 2.60 Å, 1 Cu at 2.77 Å (Sc–Br–Cu 97°) and 1 Tl at 3.21 Å", "Br2": "1 Cu at 2.62 Å, 1 Sc at 2.64 Å (Cu–Br–Sc 95°) and 1 Tl at 3.19 Å", "Br3": "1 Cu at 2.41 Å, 1 Sc at 2.71 Å (Cu–Br–Sc 98°) and 1 Tl at 3.24 Å"}, "shortest_distances_of_other_pairs_Å": {"Cu–Sc": 3.87}, "lowest_mixture_of_other_formulas": [{"formula": "Tl3ScBr6", "space_group": "P4_2/m", "share_of_atoms": 0.37, "formation_energy_eV_per_atom": -1.377, "structure_is_by_analogy": true}, {"formula": "CuBr2", "space_group": "C2/m", "share_of_atoms": 0.333, "formation_energy_eV_per_atom": -0.422, "structure_is_from": "the Materials Project"}, {"formula": "ScBr3", "space_group": "R-3", "share_of_atoms": 0.296, "formation_energy_eV_per_atom": -1.954, "structure_is_by_analogy": true}], "energy_above_that_mixture_meV_per_atom": 59}, "notes_on_the_results": {"notes": ["The crystal's relaxation began in space group P312 with 9 atoms in the primitive cell, and didn't keep that symmetry.", "Through its 6 Br, Tl shares corners with 6 Cu and 6 Sc. Through its 6 Br, Cu shares edges with 3 Sc, and corners with 6 Tl. Through its 6 Br, Sc shares edges with 3 Cu, and corners with 6 Tl.", "The formation energy is relative to hcp Tl, fcc Cu, hcp Sc (ferromagnetic in r²SCAN+rVV10, unlike the real metal; the moments lower that metal by about 40 meV per Sc atom) and solid Br₂.", "Against the structure on which the magnetic orders were first compared, the lowest one's relaxation strains the crystal by up to 3.4% and shifts atoms by up to 0.13 Å.", "Spin–orbit coupling changes the gap by at most a third, and on average narrows the direct gaps by under a third of the least one, so the bands are taken not to be inverted by it."], "on_the_method": {"known_error": "On compounds with a large volume per atom in our tests, it missed measured formation enthalpies by 0.06 eV per atom and volumes by 1.7% on average. Its competing phases and elements may have used any of our builds. Put on one zero, their energies agreed within 0.13 meV per atom in nine of ten, but about one magnetic run in fifty ended in another state."}}, "run_times": {"relaxation_and_ground_state": ["The learned potential PET-MAD, first guess at the structure, which DFT may not use (9 atoms): 15 s on 4 vCPUs (AMD EPYC).", "Our DFT code, r²SCAN+rVV10 single point, 5 runs (9 atoms): from 23 s (5×5×5 k-mesh, light settings) to 38 s (5×5×5 k-mesh, spin-polarised, light settings) on 4 vCPUs (Intel Xeon), summing to 2.5 min.", "Our DFT code, r²SCAN+rVV10 single point, 10 runs (spin-polarised, light settings): from 9 s (9 atoms, 180 k-points) to 45 s (18 atoms, 96 k-points) on 16 vCPUs (Intel Xeon), summing to 3.7 min.", "Our DFT code, r²SCAN+rVV10 relaxation, 5 runs (spin-polarised): from 22 s (9 atoms, 448 k-points, 2 steps) to 2.5 min (18 atoms, 224 k-points, 3 steps) on 16 vCPUs (Intel Xeon), summing to 6.0 min.", "Our DFT code, r²SCAN+rVV10 single point with band energies, 3 runs (18 atoms, spin-polarised): from 18 s (24 k-points, bands at 12 k-points) to 2.8 min (224 k-points, bands at 50 k-points) on 16 vCPUs (Intel Xeon), summing to 5.3 min.", "Our DFT code, r²SCAN+rVV10+SOC single point with band energies, 2 runs (18 atoms, 24 k-points): 39 s (bands at 12 k-points) and 66 s (with a search for the band edges over many further k-points) on 16 vCPUs (Intel Xeon).", "Together these used 4.7 vCPU-hours."]}}